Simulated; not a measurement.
{"material": "amorphous Ti₀.₉P₀.₁O₂.₀₅ on GaN", "family": "amorphous insulators on GaN and silicon carbide", "design": {"channel": "GaN", "host": "Ti", "guest": "P", "share": 0.1, "nitrogen": 0}, "what": "one periodic stack of amorphous Ti₀.₉P₀.₁O₂.₀₅ and GaN(0001), with two interfaces", "formula": "Ga120Ti32H18N120O83P4", "method": "Quenched from the melt with the learned potential PET-MAD, and partly relaxed in r²SCAN with the channel's inner planes held. The barriers use this stack's line-up, HSE06 edges for the channel, and dielectric-dependent PBE0 edges for the vibrating glass. The channel is two mirrored halves, whose backs are capped with hydrogen and face each other across a gap.", "check_against_measurements": {"summary": "Barriers for holes were compared with 18 photoemission values from three groups, mostly of simple oxides on GaN. A change of insulator within one group's values was 0.63 eV off, against 1.03 eV for predicting no change, but among the metal oxides alone it was hardly better than predicting no change. Barriers for electrons failed the same check (1.6 eV off, no better than no change), and oxynitrides, the interface's own dipole and the other properties are unchecked.", "properties": {"barrier for holes": {"bar": "missed, with an error in a change of 0.63 eV, where 0.5 was allowed and predicting no change gives 1.03", "least_change_taken_as_resolved": "0.65 eV"}}, "failed": {"barrier for electrons": "an error in a change of 1.63 eV, against a bar of 0.50 and 1.60 for predicting no change"}}, "known_limit": "Against 12 measured cases on GaN and SiC, ten of this method's conduction edges were within about 0.8 eV, as often high as low. MgO's was about 3 eV too low, and that of an oxide of Al and Ti 1.5 eV too high. So a change in the barrier for electrons between insulators was no better than predicting none.", "caveats": ["By our own rule, a cell is partly crystallised if its cations' strongest Bragg peak is over half a perfect crystal's. Glassy ones have 0.15 to 0.4 of it, and some lie between.", "The hybrid's gaps of these glasses can miss those of real films by about 2 eV either way. Silica's is 9.9 eV against a measured 8.9 (Afanas'ev and Stesmans, 2000), and MgO's barriers on GaN are 2.3 eV for holes and 0.1 for electrons, against a measured 1.2 and 2.8 (Supardan and colleagues, 2019)."], "against_photoemission": "This very pair wasn't compared. In the check's TiO₂ on GaN, the insulator's conduction edge over the channel's valence edge is 0.53 eV above one group's measured value, and the barrier for holes is 0.34 eV above one group's measured value. This design may miss by another amount.", "quench_ps": 13.8, "partly_crystallised": false, "strongest_bragg_peak_of_the_cations": 0.269, "barriers_ev": {"electrons": 0.76, "holes": 1.199}, "r2scan_gap_at_one_k_point_ev": 2.402, "largest_force_left_ev_angstrom": 0.124, "structure_from_learned_potential": {"lattice_angstrom": [[9.567, 5.524, 0.0], [-9.567, 5.524, 0.0], [0.0, 0.0, 46.992]], "sites_fractional": [["Ga", 0.0006, 0.5044, 0.5967], ["Ga", 0.1697, 0.8375, 0.5969], ["Ga", 0.0011, 0.0071, 0.5971], ["Ga", 0.1704, 0.3364, 0.5975], ["Ga", 0.3325, 0.6671, 0.5966], ["Ga", 0.3324, 0.1681, 0.5966], ["Ga", 0.4981, 0.4994, 0.5963], ["Ga", 0.6696, 0.839, 0.5967], ["Ga", 0.4994, 0.0061, 0.5966], ["Ga", 0.6681, 0.3367, 0.5928], ["Ga", 0.8298, 0.6664, 0.5991], ["Ga", 0.8312, 0.1702, 0.5978], ["N", 0.1669, 0.6695, 0.5833], ["N", 0.3331, 0.0026, 0.5827], ["N", 0.1663, 0.1691, 0.5825], ["N", 0.3339, 0.5016, 0.5829], ["N", 0.5002, 0.8373, 0.5846], ["N", 0.4977, 0.3328, 0.5822], ["N", 0.6658, 0.6699, 0.5839], ["N", 0.8354, 0.0067, 0.5829], ["N", 0.6684, 0.1683, 0.5821], ["N", 0.8373, 0.5067, 0.5825], ["N", 0.9983, 0.8356, 0.5857], ["N", 0.0007, 0.3358, 0.5851], ["Ga", 0.1667, 0.667, 0.5418], ["Ga", 0.3334, 0.0006, 0.5416], ["Ga", 0.1666, 0.167, 0.5417], ["Ga", 0.3333, 0.4997, 0.5417], ["Ga", 0.5001, 0.8339, 0.5423], ["Ga", 0.4988, 0.3328, 0.5412], ["Ga", 0.6668, 0.667, 0.5422], ["Ga", 0.834, 0.0013, 0.5418], ["Ga", 0.6673, 0.1662, 0.5412], ["Ga", 0.8348, 0.5019, 0.5414], ["Ga", 0.9994, 0.8334, 0.5427], ["Ga", 0.0001, 0.3333, 0.5425], ["N", 0.0, 0.5, 0.5282], ["N", 0.1667, 0.8333, 0.5282], ["N", 0.0, 0.0, 0.5282], ["N", 0.1667, 0.3333, 0.5282], ["N", 0.3333, 0.6667, 0.5282], ["N", 0.3333, 0.1667, 0.5282], ["N", 0.5, 0.5, 0.5282], ["N", 0.6667, 0.8333, 0.5282], ["N", 0.5, 0.0, 0.5282], ["N", 0.6667, 0.3333, 0.5282], ["N", 0.8333, 0.6667, 0.5282], ["N", 0.8333, 0.1667, 0.5282], ["Ga", 0.0, 0.5, 0.4865], ["Ga", 0.1667, 0.8333, 0.4865], ["Ga", 0.0, 0.0, 0.4865], ["Ga", 0.1667, 0.3333, 0.4865], ["Ga", 0.3333, 0.6667, 0.4865], ["Ga", 0.3333, 0.1667, 0.4865], ["Ga", 0.5, 0.5, 0.4865], ["Ga", 0.6667, 0.8333, 0.4865], ["Ga", 0.5, 0.0, 0.4865], ["Ga", 0.6667, 0.3333, 0.4865], ["Ga", 0.8333, 0.6667, 0.4865], ["Ga", 0.8333, 0.1667, 0.4865], ["N", 0.1667, 0.6667, 0.4729], ["N", 0.3333, 1.0, 0.4729], ["N", 0.1667, 0.1667, 0.4729], ["N", 0.3333, 0.5, 0.4729], ["N", 0.5, 0.8333, 0.4729], ["N", 0.5, 0.3333, 0.4729], ["N", 0.6667, 0.6667, 0.4729], ["N", 0.8333, 1.0, 0.4729], ["N", 0.6667, 0.1667, 0.4729], ["N", 0.8333, 0.5, 0.4729], ["N", 0.0, 0.8333, 0.4729], ["N", 1.0, 0.3333, 0.4729], ["Ga", 0.1667, 0.6667, 0.4313], ["Ga", 0.3333, 1.0, 0.4313], ["Ga", 0.1667, 0.1667, 0.4313], ["Ga", 0.3333, 0.5, 0.4313], ["Ga", 0.5, 0.8333, 0.4313], ["Ga", 0.5, 0.3333, 0.4313], ["Ga", 0.6667, 0.6667, 0.4313], ["Ga", 0.8333, 1.0, 0.4313], ["Ga", 0.6667, 0.1667, 0.4313], ["Ga", 0.8333, 0.5, 0.4313], ["Ga", 0.0, 0.8333, 0.4313], ["Ga", 1.0, 0.3333, 0.4313], ["N", 0.0, 0.5, 0.4176], ["N", 0.1667, 0.8333, 0.4176], ["N", 0.0, 0.0, 0.4176], ["N", 0.1667, 0.3333, 0.4176], ["N", 0.3333, 0.6667, 0.4176], ["N", 0.3333, 0.1667, 0.4176], ["N", 0.5, 0.5, 0.4176], ["N", 0.6667, 0.8333, 0.4176], ["N", 0.5, 0.0, 0.4176], ["N", 0.6667, 0.3333, 0.4176], ["N", 0.8333, 0.6667, 0.4176], ["N", 0.8333, 0.1667, 0.4176], ["Ga", 0.0, 0.5, 0.376], ["Ga", 0.1667, 0.8333, 0.376], ["Ga", 0.0, 0.0, 0.376], ["Ga", 0.1667, 0.3333, 0.376], ["Ga", 0.3333, 0.6667, 0.376], ["Ga", 0.3333, 0.1667, 0.376], ["Ga", 0.5, 0.5, 0.376], ["Ga", 0.6667, 0.8333, 0.376], ["Ga", 0.5, 0.0, 0.376], ["Ga", 0.6667, 0.3333, 0.376], ["Ga", 0.8333, 0.6667, 0.376], ["Ga", 0.8333, 0.1667, 0.376], ["N", 0.1667, 0.6667, 0.3624], ["N", 0.3333, 1.0, 0.3624], ["N", 0.1667, 0.1667, 0.3624], ["N", 0.3333, 0.5, 0.3624], ["N", 0.5, 0.8333, 0.3624], ["N", 0.5, 0.3333, 0.3624], ["N", 0.6667, 0.6667, 0.3624], ["N", 0.8333, 1.0, 0.3624], ["N", 0.6667, 0.1667, 0.3624], ["N", 0.8333, 0.5, 0.3624], ["N", 0.0, 0.8333, 0.3624], ["N", 1.0, 0.3333, 0.3624], ["H", 0.3333, 1.0, 0.3407], ["H", 0.1667, 0.1667, 0.3407], ["H", 0.3333, 0.5, 0.3407], ["H", 0.5, 0.8333, 0.3407], ["H", 0.6667, 0.6667, 0.3407], ["H", 0.6667, 0.1667, 0.3407], ["H", 0.8333, 0.5, 0.3407], ["H", 0.0, 0.8333, 0.3407], ["H", 1.0, 0.3333, 0.3407], ["Ga", 0.997, 0.5014, 0.0016], ["Ga", 0.1653, 0.8339, 0.0023], ["Ga", 0.9977, 0.0016, 0.0003], ["Ga", 0.1658, 0.3398, 0.9984], ["Ga", 0.3294, 0.667, 0.001], ["Ga", 0.3327, 0.1654, 0.003], ["Ga", 0.4936, 0.499, 0.0002], ["Ga", 0.6689, 0.8359, 0.9994], ["Ga", 0.4958, 0.9997, 0.001], ["Ga", 0.6627, 0.3348, 0.9992], ["Ga", 0.8302, 0.6656, 0.9982], ["Ga", 0.8314, 0.1651, 0.0003], ["N", 0.1637, 0.6674, 0.015], ["N", 0.3317, 0.9985, 0.0166], ["N", 0.1648, 0.1715, 0.0124], ["N", 0.3287, 0.501, 0.0146], ["N", 0.4999, 0.8331, 0.0126], ["N", 0.4978, 0.3348, 0.0143], ["N", 0.6636, 0.6667, 0.0126], ["N", 0.8316, 0.0002, 0.015], ["N", 0.6648, 0.1677, 0.0127], ["N", 0.8307, 0.5003, 0.0137], ["N", 0.9959, 0.8333, 0.013], ["N", 0.9968, 0.3324, 0.0134], ["Ga", 0.1666, 0.6668, 0.0559], ["Ga", 0.3334, 0.9995, 0.0566], ["Ga", 0.166, 0.1679, 0.0548], ["Ga", 0.3325, 0.4996, 0.0554], ["Ga", 0.5004, 0.8331, 0.0548], ["Ga", 0.5004, 0.334, 0.0554], ["Ga", 0.6665, 0.6669, 0.0545], ["Ga", 0.8329, 0.9999, 0.0556], ["Ga", 0.6667, 0.1673, 0.0547], ["Ga", 0.8329, 0.5003, 0.055], ["Ga", 0.9989, 0.833, 0.0549], ["Ga", 1.0, 0.3329, 0.055], ["N", 0.0, 0.5, 0.0689], ["N", 0.1667, 0.8333, 0.0689], ["N", 0.0, 0.0, 0.0689], ["N", 0.1667, 0.3333, 0.0689], ["N", 0.3333, 0.6667, 0.0689], ["N", 0.3333, 0.1667, 0.0689], ["N", 0.5, 0.5, 0.0689], ["N", 0.6667, 0.8333, 0.0689], ["N", 0.5, 0.0, 0.0689], ["N", 0.6667, 0.3333, 0.0689], ["N", 0.8333, 0.6667, 0.0689], ["N", 0.8333, 0.1667, 0.0689], ["Ga", 0.0, 0.5, 0.1105], ["Ga", 0.1667, 0.8333, 0.1105], ["Ga", 0.0, 0.0, 0.1105], ["Ga", 0.1667, 0.3333, 0.1105], ["Ga", 0.3333, 0.6667, 0.1105], ["Ga", 0.3333, 0.1667, 0.1105], ["Ga", 0.5, 0.5, 0.1105], ["Ga", 0.6667, 0.8333, 0.1105], ["Ga", 0.5, 0.0, 0.1105], ["Ga", 0.6667, 0.3333, 0.1105], ["Ga", 0.8333, 0.6667, 0.1105], ["Ga", 0.8333, 0.1667, 0.1105], ["N", 0.1667, 0.6667, 0.1242], ["N", 0.3333, 1.0, 0.1242], ["N", 0.1667, 0.1667, 0.1242], ["N", 0.3333, 0.5, 0.1242], ["N", 0.5, 0.8333, 0.1242], ["N", 0.5, 0.3333, 0.1242], ["N", 0.6667, 0.6667, 0.1242], ["N", 0.8333, 1.0, 0.1242], ["N", 0.6667, 0.1667, 0.1242], ["N", 0.8333, 0.5, 0.1242], ["N", 0.0, 0.8333, 0.1242], ["N", 1.0, 0.3333, 0.1242], ["Ga", 0.1667, 0.6667, 0.1658], ["Ga", 0.3333, 1.0, 0.1658], ["Ga", 0.1667, 0.1667, 0.1658], ["Ga", 0.3333, 0.5, 0.1658], ["Ga", 0.5, 0.8333, 0.1658], ["Ga", 0.5, 0.3333, 0.1658], ["Ga", 0.6667, 0.6667, 0.1658], ["Ga", 0.8333, 1.0, 0.1658], ["Ga", 0.6667, 0.1667, 0.1658], ["Ga", 0.8333, 0.5, 0.1658], ["Ga", 0.0, 0.8333, 0.1658], ["Ga", 1.0, 0.3333, 0.1658], ["N", 0.0, 0.5, 0.1794], ["N", 0.1667, 0.8333, 0.1794], ["N", 0.0, 0.0, 0.1794], ["N", 0.1667, 0.3333, 0.1794], ["N", 0.3333, 0.6667, 0.1794], ["N", 0.3333, 0.1667, 0.1794], ["N", 0.5, 0.5, 0.1794], ["N", 0.6667, 0.8333, 0.1794], ["N", 0.5, 0.0, 0.1794], ["N", 0.6667, 0.3333, 0.1794], ["N", 0.8333, 0.6667, 0.1794], ["N", 0.8333, 0.1667, 0.1794], ["Ga", 0.0, 0.5, 0.2211], ["Ga", 0.1667, 0.8333, 0.2211], ["Ga", 0.0, 0.0, 0.2211], ["Ga", 0.1667, 0.3333, 0.2211], ["Ga", 0.3333, 0.6667, 0.2211], ["Ga", 0.3333, 0.1667, 0.2211], ["Ga", 0.5, 0.5, 0.2211], ["Ga", 0.6667, 0.8333, 0.2211], ["Ga", 0.5, 0.0, 0.2211], ["Ga", 0.6667, 0.3333, 0.2211], ["Ga", 0.8333, 0.6667, 0.2211], ["Ga", 0.8333, 0.1667, 0.2211], ["N", 0.1667, 0.6667, 0.2347], ["N", 0.3333, 1.0, 0.2347], ["N", 0.1667, 0.1667, 0.2347], ["N", 0.3333, 0.5, 0.2347], ["N", 0.5, 0.8333, 0.2347], ["N", 0.5, 0.3333, 0.2347], ["N", 0.6667, 0.6667, 0.2347], ["N", 0.8333, 1.0, 0.2347], ["N", 0.6667, 0.1667, 0.2347], ["N", 0.8333, 0.5, 0.2347], ["N", 0.0, 0.8333, 0.2347], ["N", 1.0, 0.3333, 0.2347], ["H", 0.3333, 1.0, 0.2564], ["H", 0.1667, 0.1667, 0.2564], ["H", 0.3333, 0.5, 0.2564], ["H", 0.5, 0.8333, 0.2564], ["H", 0.6667, 0.6667, 0.2564], ["H", 0.6667, 0.1667, 0.2564], ["H", 0.8333, 0.5, 0.2564], ["H", 0.0, 0.8333, 0.2564], ["H", 1.0, 0.3333, 0.2564], ["O", 0.5037, 0.4692, 0.6347], ["O", 0.8039, 0.1635, 0.6392], ["O", 0.4308, 0.8617, 0.8283], ["Ti", 0.1827, 0.444, 0.771], ["O", 0.1209, 0.0614, 0.8885], ["Ti", 0.5016, 0.2164, 0.8472], ["O", 0.8718, 0.0797, 0.7532], ["O", 0.6812, 0.2769, 0.8543], ["Ti", 0.4036, 0.4245, 0.8559], ["O", 0.7476, 0.2688, 0.7341], ["O", 0.6539, 0.3531, 0.961], ["O", 0.3177, 0.9987, 0.921], ["Ti", 0.9839, 0.109, 0.8873], ["O", 0.8481, 0.012, 0.9171], ["Ti", 0.0509, 0.1104, 0.7594], ["O", 0.118, 0.9704, 0.6792], ["Ti", 0.1825, 0.1871, 0.6559], ["O", 0.0073, 0.2836, 0.7896], ["Ti", 0.2146, 0.0599, 0.7101], ["O", 0.4969, 0.0371, 0.7435], ["Ti", 0.3313, 0.2451, 0.7978], ["O", 0.5303, 0.717, 0.6737], ["O", 0.0897, 0.9962, 0.7398], ["O", 0.0401, 0.6696, 0.6786], ["O", 0.129, 0.5039, 0.6812], ["O", 0.7973, 0.4609, 0.9067], ["O", 0.0058, 0.5296, 0.8693], ["Ti", 0.8586, 0.2315, 0.7618], ["O", 0.6114, 0.3168, 0.679], ["O", 0.9712, 0.0093, 0.9615], ["O", 0.024, 0.511, 0.9625], ["O", 0.4807, 0.4982, 0.7447], ["O", 0.317, 0.9767, 0.7046], ["O", 0.0231, 0.3829, 0.7398], ["Ti", 0.738, 0.3927, 0.7105], ["Ti", 0.5789, 0.2109, 0.7597], ["Ti", 0.4047, 0.4403, 0.9261], ["O", 0.1884, 0.326, 0.6364], ["O", 0.9459, 0.1006, 0.8489], ["O", 0.2961, 0.5839, 0.7469], ["Ti", 0.1252, 0.3582, 0.709], ["O", 0.4484, 0.4834, 0.9628], ["Ti", 0.0671, 0.2371, 0.8252], ["O", 0.7013, 0.1852, 0.7829], ["O", 0.0519, 0.2849, 0.8937], ["O", 0.0002, 0.0478, 0.6368], ["Ti", 0.4781, 0.9471, 0.7098], ["Ti", 0.3437, 0.6335, 0.6711], ["O", 0.1614, 0.5389, 0.9182], ["Ti", 0.3145, 0.9255, 0.8355], ["O", 0.331, 0.7885, 0.6841], ["Ti", 0.452, 0.4138, 0.7089], ["O", 0.7521, 0.648, 0.7884], ["O", 0.2956, 0.3964, 0.7897], ["Ti", 0.7299, 0.5137, 0.812], ["P", 0.8384, 0.0068, 0.9497], ["O", 0.0735, 0.3846, 0.8418], ["O", 0.5039, 0.3636, 0.8238], ["Ti", 0.7155, 0.4969, 0.9371], ["Ti", 0.6472, 0.1861, 0.6547], ["O", 0.6144, 0.069, 0.6876], ["Ti", 0.6603, 0.7656, 0.7014], ["Ti", 0.6813, 0.5484, 0.7535], ["O", 0.3288, 0.466, 0.8882], ["Ti", 0.4884, 0.6785, 0.752], ["O", 0.5364, 0.8189, 0.7233], ["Ti", 0.3, 0.1251, 0.8971], ["O", 0.1722, 0.2759, 0.7415], ["O", 0.6817, 0.345, 0.6315], ["O", 0.1615, 0.3845, 0.9589], ["O", 0.4449, 0.2916, 0.8758], ["O", 0.3238, 0.4728, 0.697], ["O", 0.5117, 0.0563, 0.6346], ["O", 0.717, 0.8847, 0.6345], ["O", 0.4674, 0.5914, 0.8384], ["O", 0.8154, 0.645, 0.9598], ["O", 0.495, 0.7257, 0.7877], ["P", 0.1574, 0.5194, 0.9503], ["O", 0.2916, 0.6459, 0.9623], ["O", 0.8744, 0.4127, 0.6816], ["O", 0.2006, 0.8463, 0.6354], ["O", 0.2469, 0.2834, 0.8403], ["O", 0.2929, 0.1507, 0.6349], ["O", 0.3942, 0.2033, 0.768], ["O", 0.8339, 0.1364, 0.9612], ["O", 0.7393, 0.5513, 0.852], ["O", 0.7963, 0.629, 0.6375], ["O", 0.5794, 0.5092, 0.9153], ["O", 0.1271, 0.1248, 0.7957], ["O", 0.806, 0.9243, 0.6895], ["O", 0.326, 0.1209, 0.9656], ["Ti", 0.1515, 0.4786, 0.8797], ["Ti", 0.1956, 0.8469, 0.672], ["O", 0.2573, 0.6257, 0.8552], ["O", 0.5687, 0.3468, 0.7301], ["O", 0.4565, 0.9879, 0.9624], ["O", 0.0073, 0.5124, 0.6364], ["O", 0.1914, 0.8576, 0.9635], ["Ti", 0.0771, 0.5827, 0.8304], ["P", 0.3236, 0.9908, 0.9533], ["P", 0.011, 0.5246, 0.6684], ["O", 0.706, 0.873, 0.9603], ["O", 0.3764, 0.0405, 0.8677], ["O", 0.1415, 0.7738, 0.8311], ["O", 0.3106, 0.2353, 0.6931], ["O", 0.3755, 0.0954, 0.8168], ["O", 0.0448, 0.2115, 0.687], ["Ti", 0.6475, 0.4799, 0.6527], ["O", 0.2023, 0.5796, 0.801], ["O", 0.6625, 0.4003, 0.7797], ["O", 0.9001, 0.5115, 0.8169], ["O", 0.6109, 0.5494, 0.6908], ["Ti", 0.8388, 0.02, 0.6555], ["Ti", 0.8106, 0.4558, 0.8692], ["Ti", 0.3843, 0.6785, 0.8209], ["O", 0.683, 0.7202, 0.7389], ["O", 0.8163, 0.5583, 0.73], ["O", 0.3209, 0.2535, 0.923], ["O", 0.3197, 0.6384, 0.6348]]}, "structure_after_r2scan": {"lattice_angstrom": [[9.567, 5.524, 0.0], [-9.567, 5.524, 0.0], [0.0, 0.0, 46.992]], "sites_fractional": [["Ga", 0.0023, 0.5024, 0.597], ["Ga", 0.172, 0.8358, 0.5968], ["Ga", 0.0026, 0.0058, 0.5971], ["Ga", 0.1717, 0.3349, 0.5974], ["Ga", 0.3343, 0.6652, 0.5967], ["Ga", 0.3332, 0.1663, 0.5966], ["Ga", 0.5003, 0.4975, 0.5968], ["Ga", 0.6706, 0.8371, 0.5964], ["Ga", 0.5004, 0.0045, 0.5967], ["Ga", 0.6695, 0.3343, 0.5928], ["Ga", 0.8317, 0.6644, 0.5989], ["Ga", 0.8329, 0.1683, 0.5977], ["N", 0.1686, 0.6674, 0.5833], ["N", 0.3346, 0.0015, 0.5826], ["N", 0.1673, 0.1677, 0.5825], ["N", 0.3361, 0.4998, 0.583], ["N", 0.5014, 0.8359, 0.5845], ["N", 0.4996, 0.3312, 0.5822], ["N", 0.6674, 0.668, 0.584], ["N", 0.8368, 0.005, 0.5829], ["N", 0.6695, 0.1661, 0.582], ["N", 0.8391, 0.5047, 0.5826], ["N", 0.0004, 0.8345, 0.5859], ["N", 0.0022, 0.3344, 0.5848], ["Ga", 0.1669, 0.6667, 0.5419], ["Ga", 0.3337, 0.0006, 0.5416], ["Ga", 0.1667, 0.1669, 0.5417], ["Ga", 0.3337, 0.4995, 0.5418], ["Ga", 0.5002, 0.8338, 0.5423], ["Ga", 0.4989, 0.3327, 0.5413], ["Ga", 0.6669, 0.6666, 0.5422], ["Ga", 0.8343, 0.0013, 0.5417], ["Ga", 0.6673, 0.1659, 0.5412], ["Ga", 0.8351, 0.5017, 0.5415], ["Ga", 0.9997, 0.8334, 0.5428], ["Ga", 0.0003, 0.3331, 0.5425], ["N", 0.0, 0.5, 0.5282], ["N", 0.1667, 0.8333, 0.5282], ["N", 0.0, 0.0, 0.5282], ["N", 0.1667, 0.3333, 0.5282], ["N", 0.3333, 0.6667, 0.5282], ["N", 0.3333, 0.1667, 0.5282], ["N", 0.5, 0.5, 0.5282], ["N", 0.6667, 0.8333, 0.5282], ["N", 0.5, 0.0, 0.5282], ["N", 0.6667, 0.3333, 0.5282], ["N", 0.8333, 0.6667, 0.5282], ["N", 0.8333, 0.1667, 0.5282], ["Ga", 0.0, 0.5, 0.4865], ["Ga", 0.1667, 0.8333, 0.4865], ["Ga", 0.0, 0.0, 0.4865], ["Ga", 0.1667, 0.3333, 0.4865], ["Ga", 0.3333, 0.6667, 0.4865], ["Ga", 0.3333, 0.1667, 0.4865], ["Ga", 0.5, 0.5, 0.4865], ["Ga", 0.6667, 0.8333, 0.4865], ["Ga", 0.5, 0.0, 0.4865], ["Ga", 0.6667, 0.3333, 0.4865], ["Ga", 0.8333, 0.6667, 0.4865], ["Ga", 0.8333, 0.1667, 0.4865], ["N", 0.1667, 0.6667, 0.4729], ["N", 0.3333, 1.0, 0.4729], ["N", 0.1667, 0.1667, 0.4729], ["N", 0.3333, 0.5, 0.4729], ["N", 0.5, 0.8333, 0.4729], ["N", 0.5, 0.3333, 0.4729], ["N", 0.6667, 0.6667, 0.4729], ["N", 0.8333, 1.0, 0.4729], ["N", 0.6667, 0.1667, 0.4729], ["N", 0.8333, 0.5, 0.4729], ["N", 0.0, 0.8333, 0.4729], ["N", 1.0, 0.3333, 0.4729], ["Ga", 0.1667, 0.6667, 0.4313], ["Ga", 0.3333, 1.0, 0.4313], ["Ga", 0.1667, 0.1667, 0.4313], ["Ga", 0.3333, 0.5, 0.4313], ["Ga", 0.5, 0.8333, 0.4313], ["Ga", 0.5, 0.3333, 0.4313], ["Ga", 0.6667, 0.6667, 0.4313], ["Ga", 0.8333, 1.0, 0.4313], ["Ga", 0.6667, 0.1667, 0.4313], ["Ga", 0.8333, 0.5, 0.4313], ["Ga", 0.0, 0.8333, 0.4313], ["Ga", 1.0, 0.3333, 0.4313], ["N", 0.0, 0.5, 0.4176], ["N", 0.1667, 0.8333, 0.4176], ["N", 0.0, 0.0, 0.4176], ["N", 0.1667, 0.3333, 0.4176], ["N", 0.3333, 0.6667, 0.4176], ["N", 0.3333, 0.1667, 0.4176], ["N", 0.5, 0.5, 0.4176], ["N", 0.6667, 0.8333, 0.4176], ["N", 0.5, 0.0, 0.4176], ["N", 0.6667, 0.3333, 0.4176], ["N", 0.8333, 0.6667, 0.4176], ["N", 0.8333, 0.1667, 0.4176], ["Ga", 0.0, 0.5, 0.376], ["Ga", 0.1667, 0.8333, 0.376], ["Ga", 0.0, 0.0, 0.376], ["Ga", 0.1667, 0.3333, 0.376], ["Ga", 0.3333, 0.6667, 0.376], ["Ga", 0.3333, 0.1667, 0.376], ["Ga", 0.5, 0.5, 0.376], ["Ga", 0.6667, 0.8333, 0.376], ["Ga", 0.5, 0.0, 0.376], ["Ga", 0.6667, 0.3333, 0.376], ["Ga", 0.8333, 0.6667, 0.376], ["Ga", 0.8333, 0.1667, 0.376], ["N", 0.1667, 0.6667, 0.3624], ["N", 0.3333, 1.0, 0.3624], ["N", 0.1667, 0.1667, 0.3624], ["N", 0.3333, 0.5, 0.3624], ["N", 0.5, 0.8333, 0.3624], ["N", 0.5, 0.3333, 0.3624], ["N", 0.6667, 0.6667, 0.3624], ["N", 0.8333, 1.0, 0.3624], ["N", 0.6667, 0.1667, 0.3624], ["N", 0.8333, 0.5, 0.3624], ["N", 0.0, 0.8333, 0.3624], ["N", 1.0, 0.3333, 0.3624], ["H", 0.3333, 1.0, 0.3407], ["H", 0.1667, 0.1667, 0.3407], ["H", 0.3333, 0.5, 0.3407], ["H", 0.5, 0.8333, 0.3407], ["H", 0.6667, 0.6667, 0.3407], ["H", 0.6667, 0.1667, 0.3407], ["H", 0.8333, 0.5, 0.3407], ["H", 0.0, 0.8333, 0.3407], ["H", 1.0, 0.3333, 0.3407], ["Ga", 0.9983, 0.4997, 0.0011], ["Ga", 0.1656, 0.8321, 0.0024], ["Ga", 0.9983, 0.0002, 0.0003], ["Ga", 0.1659, 0.3371, 0.999], ["Ga", 0.33, 0.6653, 0.0008], ["Ga", 0.3329, 0.1634, 0.0027], ["Ga", 0.494, 0.4975, 0.9998], ["Ga", 0.6696, 0.8346, 0.9992], ["Ga", 0.4969, 0.9983, 0.0012], ["Ga", 0.6638, 0.3332, 0.9993], ["Ga", 0.831, 0.6639, 0.998], ["Ga", 0.8322, 0.1635, 0.9999], ["N", 0.1645, 0.6657, 0.0149], ["N", 0.3323, 0.9971, 0.0166], ["N", 0.1656, 0.1695, 0.0126], ["N", 0.33, 0.4996, 0.0145], ["N", 0.5005, 0.8314, 0.0125], ["N", 0.4983, 0.3332, 0.0139], ["N", 0.6644, 0.6654, 0.0123], ["N", 0.8323, 0.999, 0.0149], ["N", 0.666, 0.1662, 0.0126], ["N", 0.8321, 0.499, 0.0134], ["N", 0.9966, 0.8321, 0.0129], ["N", 0.997, 0.3308, 0.0134], ["Ga", 0.1665, 0.6665, 0.0558], ["Ga", 0.3334, 0.9995, 0.0567], ["Ga", 0.1662, 0.1676, 0.0549], ["Ga", 0.3328, 0.4996, 0.0554], ["Ga", 0.5004, 0.8329, 0.0548], ["Ga", 0.5003, 0.3339, 0.0552], ["Ga", 0.6666, 0.6666, 0.0544], ["Ga", 0.833, 0.9999, 0.0555], ["Ga", 0.667, 0.1671, 0.0547], ["Ga", 0.8332, 0.5002, 0.0549], ["Ga", 0.9988, 0.8328, 0.0549], ["Ga", 0.9997, 0.3327, 0.055], ["N", 0.0, 0.5, 0.0689], ["N", 0.1667, 0.8333, 0.0689], ["N", 0.0, 0.0, 0.0689], ["N", 0.1667, 0.3333, 0.0689], ["N", 0.3333, 0.6667, 0.0689], ["N", 0.3333, 0.1667, 0.0689], ["N", 0.5, 0.5, 0.0689], ["N", 0.6667, 0.8333, 0.0689], ["N", 0.5, 0.0, 0.0689], ["N", 0.6667, 0.3333, 0.0689], ["N", 0.8333, 0.6667, 0.0689], ["N", 0.8333, 0.1667, 0.0689], ["Ga", 0.0, 0.5, 0.1105], ["Ga", 0.1667, 0.8333, 0.1105], ["Ga", 0.0, 0.0, 0.1105], ["Ga", 0.1667, 0.3333, 0.1105], ["Ga", 0.3333, 0.6667, 0.1105], ["Ga", 0.3333, 0.1667, 0.1105], ["Ga", 0.5, 0.5, 0.1105], ["Ga", 0.6667, 0.8333, 0.1105], ["Ga", 0.5, 0.0, 0.1105], ["Ga", 0.6667, 0.3333, 0.1105], ["Ga", 0.8333, 0.6667, 0.1105], ["Ga", 0.8333, 0.1667, 0.1105], ["N", 0.1667, 0.6667, 0.1242], ["N", 0.3333, 1.0, 0.1242], ["N", 0.1667, 0.1667, 0.1242], ["N", 0.3333, 0.5, 0.1242], ["N", 0.5, 0.8333, 0.1242], ["N", 0.5, 0.3333, 0.1242], ["N", 0.6667, 0.6667, 0.1242], ["N", 0.8333, 1.0, 0.1242], ["N", 0.6667, 0.1667, 0.1242], ["N", 0.8333, 0.5, 0.1242], ["N", 0.0, 0.8333, 0.1242], ["N", 1.0, 0.3333, 0.1242], ["Ga", 0.1667, 0.6667, 0.1658], ["Ga", 0.3333, 1.0, 0.1658], ["Ga", 0.1667, 0.1667, 0.1658], ["Ga", 0.3333, 0.5, 0.1658], ["Ga", 0.5, 0.8333, 0.1658], ["Ga", 0.5, 0.3333, 0.1658], ["Ga", 0.6667, 0.6667, 0.1658], ["Ga", 0.8333, 1.0, 0.1658], ["Ga", 0.6667, 0.1667, 0.1658], ["Ga", 0.8333, 0.5, 0.1658], ["Ga", 0.0, 0.8333, 0.1658], ["Ga", 1.0, 0.3333, 0.1658], ["N", 0.0, 0.5, 0.1794], ["N", 0.1667, 0.8333, 0.1794], ["N", 0.0, 0.0, 0.1794], ["N", 0.1667, 0.3333, 0.1794], ["N", 0.3333, 0.6667, 0.1794], ["N", 0.3333, 0.1667, 0.1794], ["N", 0.5, 0.5, 0.1794], ["N", 0.6667, 0.8333, 0.1794], ["N", 0.5, 0.0, 0.1794], ["N", 0.6667, 0.3333, 0.1794], ["N", 0.8333, 0.6667, 0.1794], ["N", 0.8333, 0.1667, 0.1794], ["Ga", 0.0, 0.5, 0.2211], ["Ga", 0.1667, 0.8333, 0.2211], ["Ga", 0.0, 0.0, 0.2211], ["Ga", 0.1667, 0.3333, 0.2211], ["Ga", 0.3333, 0.6667, 0.2211], ["Ga", 0.3333, 0.1667, 0.2211], ["Ga", 0.5, 0.5, 0.2211], ["Ga", 0.6667, 0.8333, 0.2211], ["Ga", 0.5, 0.0, 0.2211], ["Ga", 0.6667, 0.3333, 0.2211], ["Ga", 0.8333, 0.6667, 0.2211], ["Ga", 0.8333, 0.1667, 0.2211], ["N", 0.1667, 0.6667, 0.2347], ["N", 0.3333, 1.0, 0.2347], ["N", 0.1667, 0.1667, 0.2347], ["N", 0.3333, 0.5, 0.2347], ["N", 0.5, 0.8333, 0.2347], ["N", 0.5, 0.3333, 0.2347], ["N", 0.6667, 0.6667, 0.2347], ["N", 0.8333, 1.0, 0.2347], ["N", 0.6667, 0.1667, 0.2347], ["N", 0.8333, 0.5, 0.2347], ["N", 0.0, 0.8333, 0.2347], ["N", 1.0, 0.3333, 0.2347], ["H", 0.3333, 1.0, 0.2564], ["H", 0.1667, 0.1667, 0.2564], ["H", 0.3333, 0.5, 0.2564], ["H", 0.5, 0.8333, 0.2564], ["H", 0.6667, 0.6667, 0.2564], ["H", 0.6667, 0.1667, 0.2564], ["H", 0.8333, 0.5, 0.2564], ["H", 0.0, 0.8333, 0.2564], ["H", 1.0, 0.3333, 0.2564], ["O", 0.5121, 0.4634, 0.6348], ["O", 0.808, 0.1581, 0.6385], ["O", 0.4449, 0.8538, 0.8291], ["Ti", 0.1984, 0.436, 0.772], ["O", 0.128, 0.049, 0.8876], ["Ti", 0.5144, 0.2037, 0.8483], ["O", 0.8895, 0.0723, 0.752], ["O", 0.6954, 0.2656, 0.8549], ["Ti", 0.4202, 0.4171, 0.8558], ["O", 0.7624, 0.2598, 0.7341], ["O", 0.6558, 0.346, 0.9608], ["O", 0.3199, 0.9902, 0.9212], ["Ti", 0.9903, 0.0954, 0.8871], ["O", 0.8516, 0.007, 0.9169], ["Ti", 0.0687, 0.1054, 0.7597], ["O", 0.1254, 0.9586, 0.6793], ["Ti", 0.1842, 0.184, 0.6557], ["O", 0.0232, 0.2712, 0.7892], ["Ti", 0.2271, 0.0517, 0.7092], ["O", 0.5095, 0.0279, 0.7422], ["Ti", 0.3464, 0.234, 0.7986], ["O", 0.5417, 0.7062, 0.6735], ["O", 0.1086, 0.9915, 0.74], ["O", 0.053, 0.665, 0.6786], ["O", 0.1398, 0.4973, 0.6812], ["O", 0.8109, 0.4526, 0.9081], ["O", 0.0152, 0.5153, 0.8688], ["Ti", 0.8736, 0.2207, 0.7618], ["O", 0.6207, 0.3073, 0.6793], ["O", 0.9734, 0.0062, 0.9613], ["O", 0.027, 0.5065, 0.9618], ["O", 0.4914, 0.4869, 0.7449], ["O", 0.336, 0.9762, 0.7022], ["O", 0.0367, 0.3752, 0.7403], ["Ti", 0.7484, 0.383, 0.7109], ["Ti", 0.5938, 0.1993, 0.7598], ["Ti", 0.4163, 0.4352, 0.9254], ["O", 0.191, 0.3227, 0.6361], ["O", 0.9575, 0.0899, 0.8486], ["O", 0.3076, 0.5702, 0.7462], ["Ti", 0.1398, 0.3537, 0.7101], ["O", 0.454, 0.4809, 0.962], ["Ti", 0.0821, 0.226, 0.8254], ["O", 0.7137, 0.1694, 0.7826], ["O", 0.066, 0.2734, 0.8927], ["O", 0.0017, 0.0441, 0.6368], ["Ti", 0.4914, 0.9385, 0.7089], ["Ti", 0.355, 0.6264, 0.671], ["O", 0.1668, 0.5256, 0.918], ["Ti", 0.3253, 0.9134, 0.8368], ["O", 0.3436, 0.7813, 0.6837], ["Ti", 0.4613, 0.4032, 0.709], ["O", 0.7535, 0.6313, 0.7893], ["O", 0.3111, 0.3863, 0.7899], ["Ti", 0.7407, 0.4984, 0.8123], ["P", 0.841, 0.0038, 0.9496], ["O", 0.0867, 0.376, 0.841], ["O", 0.5185, 0.3515, 0.824], ["Ti", 0.7242, 0.491, 0.9373], ["Ti", 0.6527, 0.1788, 0.6548], ["O", 0.6313, 0.0582, 0.6864], ["Ti", 0.6711, 0.7549, 0.7013], ["Ti", 0.6897, 0.5353, 0.754], ["O", 0.3423, 0.4595, 0.8876], ["Ti", 0.4996, 0.6693, 0.752], ["O", 0.5466, 0.8084, 0.7227], ["Ti", 0.3076, 0.117, 0.897], ["O", 0.1895, 0.2689, 0.7413], ["O", 0.6882, 0.339, 0.6313], ["O", 0.1609, 0.3763, 0.9596], ["O", 0.4571, 0.2808, 0.876], ["O", 0.3369, 0.4653, 0.6966], ["O", 0.5146, 0.0513, 0.6348], ["O", 0.7177, 0.8768, 0.6342], ["O", 0.4825, 0.5814, 0.8378], ["O", 0.8195, 0.641, 0.9595], ["O", 0.5037, 0.7167, 0.7875], ["P", 0.1601, 0.5115, 0.9503], ["O", 0.2936, 0.6392, 0.962], ["O", 0.885, 0.4086, 0.6814], ["O", 0.212, 0.8412, 0.6349], ["O", 0.2625, 0.2748, 0.8405], ["O", 0.2934, 0.1457, 0.6347], ["O", 0.412, 0.1937, 0.769], ["O", 0.8357, 0.1333, 0.9606], ["O", 0.751, 0.5366, 0.8525], ["O", 0.802, 0.6229, 0.6373], ["O", 0.5896, 0.499, 0.9141], ["O", 0.1426, 0.1161, 0.7962], ["O", 0.815, 0.9148, 0.689], ["O", 0.3227, 0.114, 0.9653], ["Ti", 0.1631, 0.4663, 0.8796], ["Ti", 0.2086, 0.8416, 0.6716], ["O", 0.2699, 0.6138, 0.8552], ["O", 0.5795, 0.3357, 0.7303], ["O", 0.4586, 0.9857, 0.9625], ["O", 0.0188, 0.5084, 0.6364], ["O", 0.1928, 0.8508, 0.9635], ["Ti", 0.0879, 0.5705, 0.8303], ["P", 0.324, 0.985, 0.9536], ["P", 0.0228, 0.5195, 0.6685], ["O", 0.7082, 0.8701, 0.96], ["O", 0.389, 0.03, 0.8688], ["O", 0.154, 0.7623, 0.8319], ["O", 0.3204, 0.2266, 0.6924], ["O", 0.3852, 0.0826, 0.8181], ["O", 0.0598, 0.2081, 0.6876], ["Ti", 0.656, 0.4735, 0.6528], ["O", 0.2179, 0.5725, 0.801], ["O", 0.6782, 0.3876, 0.7796], ["O", 0.9149, 0.5035, 0.8153], ["O", 0.621, 0.5387, 0.6911], ["Ti", 0.8378, 0.0111, 0.6554], ["Ti", 0.8211, 0.4429, 0.8707], ["Ti", 0.3976, 0.671, 0.8216], ["O", 0.6928, 0.7095, 0.7388], ["O", 0.8263, 0.5486, 0.7303], ["O", 0.3278, 0.2476, 0.9222], ["O", 0.3311, 0.6339, 0.6347]]}, "definitions": "The barrier for holes is the channel's valence edge less the insulator's, and that for electrons is the insulator's conduction edge less the channel's. By our own rule, the glass's valence edge passes over one filled level for every 20 anions, which in oxides usually puts it 0.2 to 0.7 eV under the highest, and with nitrogen can put it further. Its conduction edge passes over up to as many empty levels that are spread over fewer than ten atoms.", "run_times": ["r²SCAN and HSE06 on the channel's crystal (4 atoms): 11 s on 16 vCPUs (Intel Xeon).", "melt, quench and vibrations of the glass with PET-MAD, 6 runs (107 atoms): 1,741 to 2,108 s each on 4 vCPUs (AMD EPYC).", "r²SCAN relaxation of the glass in the DFT code, 6 runs (107 atoms): 352 to 681 s each on 16 vCPUs (AMD EPYC, Intel Xeon).", "levels of the glass in the DFT code, once with HSE06 and twice with dielectric-dependent PBE0, 6 runs (107 atoms): 315 to 547 s each on 16 vCPUs (AMD EPYC, Intel Xeon).", "melt and quench of the insulator on the channel with PET-MAD, 10 runs (287 atoms): 786 to 1,757 s each on 16 vCPUs (AMD EPYC, Intel Xeon).", "r²SCAN relaxation of the stack in the DFT code, 10 runs (377 atoms): 444 to 1,062 s each on 16 vCPUs (AMD EPYC, Intel Xeon)."]}